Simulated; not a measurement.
{"material": "amorphous Ti₀.₈Si₀.₂O₁.₇₁N₀.₁₉ on 4H-SiC", "family": "amorphous insulators on GaN and silicon carbide", "design": {"channel": "4H-SiC", "host": "Ti", "guest": "Si", "share": 0.2, "nitrogen": 0.1}, "what": "one cell of amorphous Ti₀.₈Si₀.₂O₁.₇₁N₀.₁₉", "formula": "Ti28N6O61Si7", "method": "Quenched from the melt with the learned potential PET-MAD, which also gave the vibrations, and relaxed with its cell in r²SCAN (our DFT code). The gap with vibrations is from one snapshot, so its difference from the gap at rest is noisy. A gap is at Γ. It passes over one filled level for every 20 anions, and up to as many empty ones that are spread over fewer than ten atoms. The number of empty levels that are passed over is 2 in r²SCAN, 0 in HSE06, and in dielectric-dependent PBE0 0 at rest and 0 in the snapshot. So those four gaps may not all end on the same level. With no empty level passed over in each, and the same filled ones, the gaps would be 2.81, 3.84, 4.51 and 4.22 eV. Our DFT code is version 0.2.0, and VASP is version 6.6.1, in our patched build r10. PET-MAD gives forces in two ways, as the gradient of its energy and by a quicker direct prediction, which needn't agree with it. This cell was quenched with the gradient, and the glasses in the method's own check against measurements with the direct forces. The optical permittivity is from r²SCAN in VASP.", "check_against_measurements": {"summary": "Barriers for holes were compared with 18 photoemission values from three groups, mostly of simple oxides on GaN. A change of insulator within one group's values was 0.63 eV off, against 1.03 eV for predicting no change, but among the metal oxides alone it was hardly better than predicting no change. Barriers for electrons failed the same check (1.6 eV off, no better than no change), and oxynitrides, the interface's own dipole and the other properties are unchecked.", "properties": {"barrier for holes": {"bar": "missed, with an error in a change of 0.63 eV, where 0.5 was allowed and predicting no change gives 1.03", "least_change_taken_as_resolved": "0.65 eV"}}, "failed": {"barrier for electrons": "an error in a change of 1.63 eV, against a bar of 0.50 and 1.60 for predicting no change"}}, "known_limit": "Against 12 measured cases on GaN and SiC, ten of this method's conduction edges were within about 0.8 eV, as often high as low. MgO's was about 3 eV too low, and that of an oxide of Al and Ti 1.5 eV too high. So a change in the barrier for electrons between insulators was no better than predicting none.", "caveats": ["By our own rule, a cell is partly crystallised if its cations' strongest Bragg peak is over half a perfect crystal's. Glassy ones have 0.15 to 0.4 of it, and some lie between.", "The hybrid's gaps of these glasses can miss those of real films by about 2 eV either way. Silica's is 9.9 eV against a measured 8.9 (Afanas'ev and Stesmans, 2000), and MgO's barriers on GaN are 2.3 eV for holes and 0.1 for electrons, against a measured 1.2 and 2.8 (Supardan and colleagues, 2019)."], "quench_ps": 14.1, "partly_crystallised": false, "density_g_cm3": 3.059, "optical_permittivity_zz": 4.173, "gap_ev": {"r2scan": 2.988, "hse06": 3.845, "dielectric_dependent_pbe0": 4.513, "dielectric_dependent_pbe0_with_vibrations": 4.223}, "cations": {"Si": {"anions_around": 4.0, "median_bond_angstrom": 1.625}, "Ti": {"anions_around": 5.321, "median_bond_angstrom": 1.926}}, "largest_force_left_ev_angstrom": 0.059, "structure_from_learned_potential": {"lattice_angstrom": [[11.231, 0.0, 0.0], [0.0, 11.231, 0.0], [0.0, 0.0, 11.231]], "sites_fractional": [["O", 0.3884, 0.9646, 0.9277], ["Ti", 0.4128, 0.8218, 0.6405], ["Ti", 0.3941, 0.3482, 0.8871], ["O", 0.3799, 0.9789, 0.6421], ["Si", 0.6736, 0.7755, 0.7734], ["O", 0.154, 0.8448, 0.8923], ["O", 0.7691, 0.7649, 0.6643], ["Si", 0.8657, 0.5168, 0.2268], ["O", 0.3848, 0.7246, 0.0538], ["O", 0.7067, 0.4727, 0.6442], ["Ti", 0.1218, 0.386, 0.99], ["O", 0.8242, 0.0287, 0.0574], ["O", 0.8279, 0.5207, 0.8724], ["O", 0.8508, 0.0649, 0.519], ["Ti", 0.4804, 0.6345, 0.4325], ["Ti", 0.6335, 0.1863, 0.793], ["O", 0.3028, 0.4972, 0.788], ["N", 0.455, 0.2017, 0.8067], ["Ti", 0.7673, 0.1122, 0.1882], ["O", 0.9655, 0.326, 0.9793], ["O", 0.293, 0.4154, 0.0204], ["Ti", 0.9478, 0.7503, 0.3513], ["O", 0.2356, 0.8189, 0.613], ["O", 0.143, 0.0258, 0.4739], ["N", 0.6225, 0.0839, 0.9224], ["O", 0.6008, 0.1648, 0.6171], ["O", 0.2571, 0.7112, 0.3308], ["O", 0.6478, 0.1517, 0.3382], ["O", 0.146, 0.0598, 0.2327], ["O", 0.8851, 0.1103, 0.2923], ["Ti", 0.8086, 0.9514, 0.3783], ["Ti", 0.4592, 0.1133, 0.9538], ["Ti", 0.156, 0.2264, 0.7192], ["N", 0.8019, 0.7892, 0.4195], ["O", 0.705, 0.9614, 0.2495], ["O", 0.074, 0.2453, 0.3647], ["O", 0.7772, 0.084, 0.7553], ["Ti", 0.0517, 0.0822, 0.3533], ["O", 0.2597, 0.1526, 0.6183], ["Ti", 0.5465, 0.9951, 0.344], ["O", 0.2499, 0.8885, 0.1126], ["O", 0.1596, 0.0469, 0.7762], ["O", 0.3781, 0.3313, 0.2857], ["O", 0.5708, 0.8447, 0.697], ["O", 0.1366, 0.4742, 0.3396], ["Ti", 0.3374, 0.2943, 0.1312], ["Si", 0.0793, 0.3576, 0.2763], ["O", 0.068, 0.4659, 0.7801], ["O", 0.7519, 0.2537, 0.1056], ["Ti", 0.6743, 0.7929, 0.5297], ["Ti", 0.6846, 0.4838, 0.7955], ["O", 0.1885, 0.3593, 0.6277], ["Ti", 0.7758, 0.9975, 0.9105], ["Ti", 0.9822, 0.5745, 0.8622], ["N", 0.4615, 0.2769, 0.0233], ["Ti", 0.1889, 0.6014, 0.4221], ["O", 0.5499, 0.4483, 0.4052], ["O", 0.3759, 0.7502, 0.807], ["Ti", 0.6991, 0.4671, 0.471], ["Ti", 0.8113, 0.3624, 0.0074], ["O", 0.9484, 0.9809, 0.8469], ["N", 0.4553, 0.9127, 0.2461], ["O", 0.6586, 0.9567, 0.4758], ["O", 0.6154, 0.6466, 0.8103], ["Ti", 0.4279, 0.1502, 0.5829], ["Ti", 0.3125, 0.8283, 0.9528], ["O", 0.7917, 0.5156, 0.3519], ["O", 0.183, 0.5952, 0.6095], ["Si", 0.4151, 0.3892, 0.4117], ["O", 0.2056, 0.2851, 0.8658], ["Ti", 0.3699, 0.7801, 0.2103], ["Si", 0.21, 0.0268, 0.1103], ["O", 0.7573, 0.3125, 0.4867], ["Si", 0.1886, 0.4829, 0.6979], ["Ti", 0.4382, 0.6022, 0.7756], ["Ti", 0.0792, 0.7501, 0.6231], ["O", 0.0281, 0.9144, 0.6348], ["O", 0.9992, 0.1836, 0.6818], ["O", 0.3173, 0.1246, 0.0934], ["O", 0.483, 0.6681, 0.283], ["Ti", 0.7093, 0.1639, 0.4896], ["O", 0.9342, 0.6438, 0.226], ["O", 0.6382, 0.6342, 0.4902], ["Ti", 0.2015, 0.9861, 0.6173], ["O", 0.7905, 0.4932, 0.1059], ["N", 0.0451, 0.6949, 0.4714], ["O", 0.0027, 0.6927, 0.7581], ["O", 0.7105, 0.3238, 0.8621], ["Si", 0.0902, 0.9733, 0.8827], ["O", 0.15, 0.3211, 0.1512], ["O", 0.1124, 0.0463, 0.0051], ["O", 0.4419, 0.0817, 0.4434], ["O", 0.3469, 0.5164, 0.4396], ["O", 0.7265, 0.8439, 0.887], ["O", 0.972, 0.9121, 0.3327], ["O", 0.0728, 0.5409, 0.9961], ["Ti", 0.9218, 0.0469, 0.676], ["O", 0.5165, 0.4543, 0.8335], ["O", 0.4157, 0.3032, 0.5252], ["O", 0.4839, 0.7998, 0.4875], ["O", 0.4392, 0.6303, 0.625], ["O", 0.9495, 0.3989, 0.2323]]}, "structure_after_r2scan": {"lattice_angstrom": [[11.238, -0.012, -0.009], [-0.012, 11.384, -0.03], [-0.009, -0.03, 11.018]], "sites_fractional": [["O", 0.3867, 0.9641, 0.9261], ["Ti", 0.4118, 0.8222, 0.6415], ["Ti", 0.3946, 0.3479, 0.8843], ["O", 0.3804, 0.9776, 0.6431], ["Si", 0.6722, 0.7728, 0.7783], ["O", 0.1532, 0.8448, 0.8922], ["O", 0.768, 0.7591, 0.6682], ["Si", 0.8668, 0.52, 0.224], ["O", 0.3816, 0.7241, 0.0543], ["O", 0.7046, 0.474, 0.6442], ["Ti", 0.1227, 0.3902, 0.9854], ["O", 0.8282, 0.0319, 0.0578], ["O", 0.8292, 0.5209, 0.8706], ["O", 0.8501, 0.0637, 0.5198], ["Ti", 0.4772, 0.6342, 0.43], ["Ti", 0.6383, 0.1879, 0.7929], ["O", 0.3037, 0.4948, 0.7852], ["N", 0.4582, 0.2001, 0.7989], ["Ti", 0.7644, 0.1142, 0.1869], ["O", 0.9675, 0.3282, 0.9751], ["O", 0.2944, 0.4128, 0.0186], ["Ti", 0.9485, 0.7537, 0.3467], ["O", 0.2354, 0.819, 0.6116], ["O", 0.1375, 0.0307, 0.4777], ["N", 0.6222, 0.0852, 0.9242], ["O", 0.6082, 0.1677, 0.6151], ["O", 0.2649, 0.7086, 0.3371], ["O", 0.6474, 0.1517, 0.3373], ["O", 0.1477, 0.0624, 0.237], ["O", 0.8808, 0.1116, 0.2952], ["Ti", 0.8067, 0.951, 0.3787], ["Ti", 0.4579, 0.1129, 0.9477], ["Ti", 0.1555, 0.2276, 0.7144], ["N", 0.8039, 0.7892, 0.4195], ["O", 0.7041, 0.9631, 0.2475], ["O", 0.0676, 0.2473, 0.3645], ["O", 0.7795, 0.0854, 0.7589], ["Ti", 0.0472, 0.0858, 0.3543], ["O", 0.2632, 0.1523, 0.6203], ["Ti", 0.546, 0.9936, 0.3468], ["O", 0.2507, 0.8906, 0.1159], ["O", 0.1559, 0.0441, 0.7749], ["O", 0.3772, 0.3278, 0.2869], ["O", 0.5705, 0.8414, 0.7001], ["O", 0.1344, 0.4732, 0.3403], ["Ti", 0.3345, 0.2907, 0.1303], ["Si", 0.0764, 0.3583, 0.2751], ["O", 0.0718, 0.4651, 0.7864], ["O", 0.7521, 0.2553, 0.1071], ["Ti", 0.6748, 0.7887, 0.5305], ["Ti", 0.6832, 0.4855, 0.7984], ["O", 0.1838, 0.3599, 0.6229], ["Ti", 0.7738, 0.9966, 0.9114], ["Ti", 0.9829, 0.5755, 0.8655], ["N", 0.4602, 0.274, 0.0211], ["Ti", 0.1882, 0.5994, 0.4233], ["O", 0.5507, 0.4461, 0.402], ["O", 0.3739, 0.7496, 0.8069], ["Ti", 0.6984, 0.47, 0.4692], ["Ti", 0.8136, 0.3626, 0.0083], ["O", 0.9468, 0.9762, 0.8473], ["N", 0.4559, 0.9123, 0.2461], ["O", 0.6578, 0.9489, 0.4763], ["O", 0.6138, 0.6461, 0.817], ["Ti", 0.4313, 0.1529, 0.5881], ["Ti", 0.3115, 0.8301, 0.9538], ["O", 0.7942, 0.5208, 0.3517], ["O", 0.1805, 0.5936, 0.6081], ["Si", 0.4163, 0.3882, 0.4134], ["O", 0.2097, 0.2834, 0.8617], ["Ti", 0.3719, 0.7784, 0.2129], ["Si", 0.2103, 0.0267, 0.1122], ["O", 0.7614, 0.3182, 0.4822], ["Si", 0.1878, 0.4816, 0.6961], ["Ti", 0.4365, 0.6023, 0.7783], ["Ti", 0.0795, 0.7525, 0.6234], ["O", 0.0261, 0.9104, 0.6337], ["O", 0.9982, 0.1823, 0.6804], ["O", 0.3159, 0.124, 0.092], ["O", 0.4861, 0.6678, 0.2777], ["Ti", 0.7157, 0.1713, 0.4861], ["O", 0.9367, 0.6445, 0.2206], ["O", 0.6358, 0.6339, 0.4874], ["Ti", 0.2038, 0.9857, 0.6181], ["O", 0.7879, 0.4947, 0.1032], ["N", 0.0475, 0.6976, 0.4674], ["O", 0.0059, 0.6908, 0.7614], ["O", 0.7107, 0.3254, 0.8636], ["Si", 0.0881, 0.9706, 0.8838], ["O", 0.1487, 0.3214, 0.1498], ["O", 0.1101, 0.0441, 0.0074], ["O", 0.4447, 0.0825, 0.4458], ["O", 0.3477, 0.5131, 0.4393], ["O", 0.724, 0.8439, 0.8929], ["O", 0.9699, 0.914, 0.3285], ["O", 0.0744, 0.542, 0.0016], ["Ti", 0.9247, 0.0451, 0.6775], ["O", 0.5157, 0.4548, 0.8359], ["O", 0.4183, 0.3038, 0.5292], ["O", 0.481, 0.7971, 0.4866], ["O", 0.44, 0.6288, 0.6256], ["O", 0.9482, 0.4021, 0.2281]]}, "run_times": ["r²SCAN and HSE06 on the channel's crystal in our DFT code (8 atoms): 8 s on 16 vCPUs (Intel Xeon).", "melt and quench of the insulator on the channel with PET-MAD, 10 runs (281 atoms): 1,160 to 2,213 s each on 16 vCPUs (AMD EPYC).", "r²SCAN relaxation of the stack in our DFT code, 10 runs (377 atoms): 191 to 463 s each on 16 vCPUs (AMD EPYC, Intel Xeon).", "melt, quench and vibrations of the glass with PET-MAD, on its energy's gradient, 6 runs (102 atoms): 2,100 to 6,416 s each on 4 vCPUs (AMD EPYC, Intel Xeon).", "r²SCAN relaxation of the glass in our DFT code, 6 runs (102 atoms): 145 to 628 s each on 16 vCPUs (AMD EPYC, Intel Xeon).", "levels of the glass in our DFT code, once with HSE06 and twice with dielectric-dependent PBE0, 6 runs (102 atoms): 297 to 388 s each on 16 vCPUs (AMD EPYC)."]}